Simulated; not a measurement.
{"formula": "Y3Ir2AuIn3", "space_group": "P-62m", "property": "electron–phonon coupling and superconductivity", "method": {"name": "Harmonic phonons and their coupling to the electrons by linear response in r²SCAN, without spin–orbit coupling, and then the isotropic Eliashberg equations, with an assumed μ* of 0.13, the conventional value (arXiv:cond-mat/9604124), which we take at the phonons' root mean square energy", "program": "dft", "known_error": "In our tests on 39 superconductors it gave 0.3 to 5.5 times the measured transition temperature, and typically 1.3 times, on 20 its λ was typically 1.5 times the value inferred from experiment, and a few metals that hardly superconduct, or don't, got transitions of up to 12 K."}, "notes": ["The mesh of phonons stands for a supercell 12 Å wide. The electrons' smearing of 0.4 eV, with which the phonons were calculated, can hide a weak charge-density wave. For the sums over the Fermi surface, the phonons and their coupling were interpolated onto a much denser mesh.", "Spin–orbit coupling is left out, which may matter with Ir and Au.", "Our own script gets the gap at 0 K, which is Δ and not 2Δ, from the isotropic transition by Mitrović's fit, the coherence length from that gap, and the penetration depth from λ and the plasma energy, as means over directions for a crystal without defects."], "caution": "Some of these results are doubtful; see the notes after them.", "values": {"electron_phonon_coupling_lambda": 0.64, "lambda_by_the_element_that_moves": {"Y": 0.18, "Ir": 0.18, "Au": 0.09, "In": 0.19}, "three_lowest_branches_share_of_lambda_percent": 28, "most_strongly_coupled_share_of_the_zone_that_gives_half_of_lambda_percent": 44, "superconducting_temperature_K": 2.1, "superconducting_temperature_at_other_mu_star_K": {"0.10": 3.0, "0.16": 1.4}, "superconducting_temperature_anisotropic_K": 2.2, "superconducting_temperature_by_mcmillans_formula_K": 2.3, "superconducting_temperature_by_allen_and_dynes_formula_K": 2.4, "superconducting_gap_meV": 0.32, "gap_spread_percent": 30, "london_penetration_depth_nm": 62, "coherence_length_nm": 170, "sommerfeld_coefficient_with_phonon_enhancement_mJ_per_K2_per_mol_of_formula_units": 27, "states_of_both_spins_at_fermi_level_per_eV_per_atom": 0.76, "plasma_energy_eV": 4.0, "root_mean_square_fermi_speed_1e6_m_per_s": 0.42, "coupling_weighted_logarithmic_mean_phonon_energy_meV": 10, "coupling_weighted_root_mean_square_phonon_energy_meV": 12, "lambda_times_mean_square_phonon_energy_meV2": 97, "phonon_energy_below_which_half_of_lambda_lies_meV": 11, "highest_phonon_energy_meV": 23}, "structure": {"cell": {"a": 7.635, "c": 3.867}, "sites": [["Y", "3f", 0.4092, 0, 0], ["Ir", "2d", "1/3", "2/3", 0.5], ["Au", "1a", 0, 0, 0], ["In", "3g", 0.7315, 0, 0.5]], "relaxed_in": "r²SCAN", "starting_structure": "a calculated one from the Open Quantum Materials Database"}, "ground_state": {"method": "r²SCAN", "program": "dft", "energy_above_hull_meV_per_atom": 23, "magnetic_order": "none"}, "notes_on_the_results": {"notes": ["The anisotropic transition temperature is from equations that let the gap vary over the Fermi surface, and follow the density of states away from the Fermi level. At a quarter of that temperature, the middle 90% of the states at the Fermi level have gaps of 0.28 to 0.39 meV, a spread of 30% of their mean.", "With an eighth of the points on the mesh for the Fermi surface, λ comes out 2% lower, and the transition within 0.1 K. The full mesh's density of states is within 3% of the converged one. The phonons' own mesh wasn't refined. At q = (0, 0, 0.5) and q = (0.5, 0, 0.5) in the reciprocal axes of the cell that is given, where a distortion would double the primitive cell, the phonons are merely interpolated, so an instability there could be missed."]}, "run_times": {"this_property": ["r²SCAN single point, 2 runs (9 atoms): 10 s (54 k-points) and 36 s (637 k-points) on 4 vCPUs (Intel Xeon).", "r²SCAN relaxation (9 atoms, 250 k-points, 5 steps): 35 s on 4 vCPUs (Intel Xeon).", "r²SCAN DFPT electron–phonon coupling with its ground state, Boltzmann resistivity and Eliashberg equations (9 atoms, 324 k-points, 12-point q-mesh, 6,144-point fine k- and q-mesh): 11 min on 60 vCPUs (Intel Xeon).", "Together these used 11 vCPU-hours."]}}